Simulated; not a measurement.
{"formula": "Ba5Sb3", "space_group": "P6_3/mcm", "property": "orbital make-up of the electronic states", "method": {"name": "r²SCAN+rVV10, with Löwdin's projections of the states", "program": "our DFT code", "known_error": "In our tests on 61 crystals, our DFT code and VASP agreed within 0.05 eV on a centre and 1 point on a share nine times in ten, but another choice of orbitals often changes a share by 10 to 60% of itself, and typically moves a centre by 0.1 eV, or by 0.3 for an early metal's d and 0.7 for a metal's p."}, "notes": ["Our DFT code projects the states on free atoms' orbitals, made orthogonal by Löwdin's method, and our own script averages over energy, so counts and shares are approximate.", "A shell's centre is the mean energy of the middle 80% of its filled states, over all its element's atoms, and its marks are the means around their 10% and 90% points. Its count includes its share of the bonds, so a formally empty shell has one too.", "Energies are from the valence-band top, and states are counted down to −17 eV. A shell may have gaps between its marks, so its centre is a mean and needn't be a level. Weight in a distant band can pull a mark far out, and the centre too.", "The shares of the highest filled and the lowest empty state are means over any states that are degenerate with them. Those within 0.3 eV can differ, since a flatter band nearby can outweigh that state.", "The rest of the states lies in shells that aren't named, such as most elements' outer s, or in no orbital, as between the atoms. Most metals' empty p shells aren't projected on, so their neighbours' counts and shares take in part of that weight.", "The empty d shell of Ba is projected on for the shares, and not for the counts.", "The d shell of Ba is wide enough to take in part of the neighbours' states, so its weight in the filled states can be too high.", "These states are calculated without spin–orbit coupling, which would split Ba 5p and Sb 5p.", "The remaining notes are on the crystal's structure and ground state.", "r²SCAN+rVV10 can choose the wrong magnetic order, or give one to a crystal that really has none."], "values": {"filled_shells": {"Ba 5p": {"electrons_per_atom": 6.0, "centre_eV": -14.15, "lower_mark_eV": -14.5, "upper_mark_eV": -13.9}, "Sb 5s": {"electrons_per_atom": 1.8, "centre_eV": -8.44, "lower_mark_eV": -8.7, "upper_mark_eV": -8.3}, "Sb 5p": {"electrons_per_atom": 4.9, "centre_eV": -1.66, "lower_mark_eV": -2.5, "upper_mark_eV": -1.0}}, "shares_within_0.3_eV_of_the_valence_band_top_percent": {"Ba 5d": 62, "Sb 5p": 16, "the rest": 21}, "shares_within_0.3_eV_of_the_conduction_band_bottom_percent": {"Ba 5d": 81, "Sb 5p": 6, "Sb 5s": 1, "the rest": 12}, "shares_of_the_highest_filled_state_percent": {"Ba 5d": 73, "Sb 5p": 11, "the rest": 16}, "shares_of_the_lowest_empty_state_percent": {"Ba 5d": 86, "Sb 5p": 4, "Sb 5s": 2, "the rest": 9}}, "structure": {"cell": {"a": 10.053, "c": 7.753}, "sites": [["Ba", "4d", "1/3", "2/3", 0], ["Ba", "6g", 0.2563, 0, 0.25], ["Sb", "6g", 0.6096, 0, 0.25]], "relaxed_in": "r²SCAN+rVV10", "starting_structure": "a calculated one from the Materials Project"}, "ground_state": {"method": "r²SCAN+rVV10", "program": "our DFT code", "energy_above_hull_meV_per_atom": 0, "magnetic_order": "antiferromagnetic"}, "notes_on_the_results": {"notes": ["The highest energy at which Ba 5p holds most of the states is −13.84 eV, and the next band begins 4.85 eV above that.", "The remaining notes are on the crystal's structure and ground state.", "Each spin is spread over several atoms or lies between them. The spin density's absolute value adds up to 0.88 μB per formula unit, and the moments within atomic spheres, without their signs, to 0.10. The state that counts as parallel spins has a net moment of 1.00 μB per formula unit."]}, "run_times": {"this_property": ["Our DFT code, r²SCAN+rVV10 single point with density of states, 2 runs (32 atoms, 4×4×4 k-mesh, 7×7×7 k-mesh for the density of states, spin-polarised): 29 to 44 min each on 16 vCPUs (Intel Xeon).", "Of these, the runs added for the analysis of the shells (methods run: r²SCAN+rVV10) used 7.8 vCPU-hours.", "Of these, the runs added for the analysis of the band edges (methods run: r²SCAN+rVV10) used 12 vCPU-hours.", "A calculation may also rest on runs that weren't added for it."]}}